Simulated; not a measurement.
{"formula": "K2LiTiAs2", "space_group": "Ibam", "property": "orbital make-up of the electronic states", "method": {"name": "r²SCAN+rVV10, with Löwdin's projections of the states", "program": "our DFT code", "known_error": "In our tests on 61 crystals, our DFT code and VASP agreed within 0.05 eV on a centre and 1 point on a share nine times in ten, but another choice of orbitals often changes a share by 10 to 60% of itself, and typically moves a centre by 0.1 eV, or by 0.3 for an early metal's d and 0.7 for a metal's p."}, "notes": ["Our DFT code projects the states on free atoms' orbitals, made orthogonal by Löwdin's method, and our own script averages over energy, so counts and shares are approximate.", "A shell's centre is the mean energy of the middle 80% of its filled states, over all its element's atoms, and its marks are the means around their 10% and 90% points. Its count includes its share of the bonds, so a formally empty shell has one too.", "Energies are from the valence-band top, and states are counted down to −17 eV. A shell may have gaps between its marks, so its centre is a mean and needn't be a level. Weight in a distant band can pull a mark far out, and the centre too.", "The shares of the highest filled and the lowest empty state are means over any states that are degenerate with them. Those within 0.3 eV can differ, since a flatter band nearby can outweigh that state.", "The rest of the states lies in shells that aren't named, such as most elements' outer s, or in no orbital, as between the atoms. Most metals' empty p shells aren't projected on, so their neighbours' counts and shares take in part of that weight.", "The remaining notes are on the crystal's structure and ground state.", "Without a U, the gap in r²SCAN+rVV10 of a compound with moments on an open d shell can be several times too narrow.", "r²SCAN+rVV10 can choose the wrong magnetic order, or give one to a crystal that really has none."], "structure": {"cell": {"a": 6.416, "b": 14.919, "c": 6.313}, "sites": [["K", "8j", 0.2194, 0.1774, 0], ["Li", "4a", 0, 0, 0.25], ["Ti", "4b", 0.5, 0, 0.25], ["As", "8j", 0.2282, 0.4084, 0]], "relaxed_in": "r²SCAN+rVV10", "starting_structure": "a calculated one, made by putting other elements into a structure from the Materials Project or the Crystallography Open Database and relaxing it with the learned potential PET-OMat"}, "values": {"filled_shells": {"K 3p": {"electrons_per_atom": 6.0, "centre_eV": -15.04, "lower_mark_eV": -15.2, "upper_mark_eV": -15.0}, "Ti 3d": {"electrons_per_atom": 2.8, "centre_eV": -1.54, "lower_mark_eV": -4.4, "upper_mark_eV": -0.1}, "As 4s": {"electrons_per_atom": 1.7, "centre_eV": -10.19, "lower_mark_eV": -10.6, "upper_mark_eV": -9.5}, "As 4p": {"electrons_per_atom": 4.5, "centre_eV": -2.11, "lower_mark_eV": -3.2, "upper_mark_eV": -1.4}}, "shares_within_0.3_eV_of_the_valence_band_top_percent": {"Ti 3d": 83, "As 4p": 7, "As 4s": 1, "the rest": 8}, "shares_within_0.3_eV_of_the_conduction_band_bottom_percent": {"Ti 3d": 86, "As 4p": 4, "the rest": 10}, "shares_of_the_highest_filled_state_percent": {"Ti 3d": 90, "As 4p": 2, "As 4s": 1, "the rest": 6}, "shares_of_the_lowest_empty_state_percent": {"Ti 3d": 88, "the rest": 12}}, "ground_state": {"method": "r²SCAN+rVV10", "program": "our DFT code", "energy_above_hull_meV_per_atom": 0, "magnetic_order": "antiferromagnetic"}, "notes_on_the_results": {"notes": ["The highest energy at which K 3p holds most of the states is −14.94 eV, and the next band begins 4.05 eV above that."]}, "run_times": {"this_property": ["Our DFT code, r²SCAN+rVV10 single point with density of states (24 atoms, 5×5×5 k-mesh, 10×10×10 k-mesh for the density of states, spin-polarised): 2.4 min on 16 vCPUs (AMD EPYC)."]}}